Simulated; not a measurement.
{"formula": "NaGaO2", "space_group": "Pna2_1", "property": "Bader charges", "method": {"name": "r²SCAN, with Bader's analysis of the density", "program": "our DFT code", "known_error": "In our tests on over 100 crystals, our DFT code's and VASP's mean charges of an element differed by 0.01 e in the median, and by about 0.3 e at most, in perchlorates, where our DFT code's match a calculation with all the electrons."}, "notes": ["A Bader charge is not an oxidation state: in a salt it's usually smaller, and in an alloy it also counts how the atoms share the space.", "Our own script averages the atoms' charges, and gives any maximum of the density on a bond between two like atoms of a non-metal or metalloid to those atoms.", "The remaining notes are on the crystal's structure and ground state.", "The gap in r²SCAN is typically 20 to 30% too narrow, by our tests."], "values": {"mean_charges_e": {"Na": 0.87, "Ga": 1.91, "O": -1.39}, "mean_basin_volumes_Å3": {"Na": 8.7, "Ga": 9.1, "O": 17.3}}, "structure": {"cell": {"a": 5.516, "b": 7.189, "c": 5.284}, "sites": [["Na", "4a", 0.0673, 0.1225, 0], ["Ga", "4a", 0.0639, 0.6262, 0.0159], ["O", "4a", 0.0398, 0.5888, 0.3617], ["O", "4a", 0.1124, 0.1632, 0.4353]], "relaxed_in": "r²SCAN", "starting_structure": "a measured one from the Crystallography Open Database"}, "ground_state": {"method": "r²SCAN", "program": "our DFT code", "energy_above_hull_meV_per_atom": 0, "magnetic_order": "none"}, "run_times": {"this_property": ["Our DFT code, r²SCAN single point with Bader charges (16 atoms, 200 k-points): 24 s on 4 vCPUs (AMD EPYC)."]}}